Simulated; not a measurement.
{"material": "amorphous Si₅₅B₄₅ oxynitride with 55% N", "nominal_atomic_percent": {"B": 18.81, "N": 32.01, "O": 26.19, "Si": 22.99}, "how_its_cells_were_made": "The learned potential PET-MAD-S 1.6 cooled 6 melts of about 102 atoms (starting temperature 3700 to 4000 K) at 100 to 110 K/ps, with its pressure corrected to DFT's, to 45% of their starting temperature, and then to 300 K in a few ps. VASP, in r²SCAN+rVV10 without spin, then relaxed each glass's atoms and volume at 0 K. Springs kept the hot anions from pairing. So fast a quench leaves more disorder than a real glass has, and the composition may really crystallise or unmix.", "caution": "Some of these results are doubtful; see the notes after them.", "cell": "Number 4 of 6. One cell's values scatter about the glass's.", "atoms_in_the_cell": {"B": 19, "N": 33, "O": 27, "Si": 24}, "structure": {"method": "A learned potential's quench, last relaxed in r²SCAN+rVV10 by our DFT code.", "cubic_cell_side_angstrom": 10.646, "positions_angstrom": {"B": [[5.01, 1.46, 0.71], [8.2, 7.61, 3.88], [1.25, 9.77, 8.52], [2.95, 6.37, 9.75], [1.78, 7.07, 2.78], [6.97, 2.77, 0.71], [7.73, 7.94, 9.03], [7.6, 5.11, 0.87], [7.54, 0.49, 0.49], [1.25, 0.07, 0.1], [9.66, 0.09, 1.36], [6.07, 4.78, 6.67], [3.7, 3.58, 0.52], [3.36, 6.43, 4.58], [10.26, 2.6, 8.85], [1.51, 6.61, 5.12], [6.79, 1.76, 9.19], [9.24, 6.14, 7.82], [2.25, 4.52, 6.41]], "N": [[8.91, 10.25, 6.95], [4.54, 6.39, 3.77], [6.33, 5.99, 5.91], [9.8, 1.56, 8.07], [2.06, 10.32, 9.6], [4.1, 3.96, 9.79], [6.72, 1.37, 7.79], [1.92, 4.73, 7.9], [2.84, 4.26, 1.49], [8.12, 7.06, 7.98], [2.59, 5.81, 5.6], [0.91, 3.87, 5.62], [1.74, 5.85, 10.19], [7.7, 0.77, 9.79], [4.24, 2.46, 1.34], [8.19, 7.99, 5.3], [1.61, 10.06, 3.32], [3.51, 3.61, 6.67], [6.58, 2.93, 9.97], [10.64, 3.58, 9.6], [0.71, 6.14, 2.34], [4.03, 0.24, 7.64], [10.41, 1.32, 5.18], [2.21, 7.5, 4.14], [10.12, 0.83, 2.47], [10.51, 10.29, 0.26], [1.75, 2.29, 3.28], [6.49, 5.51, 10.64], [9.05, 5.43, 6.56], [1.21, 10.37, 7.19], [2.81, 7.09, 1.79], [4.14, 6.85, 9.68], [7.67, 3.72, 1.47]], "O": [[4.62, 0.72, 10.29], [0.21, 6.4, 5.11], [6.47, 1.38, 1.13], [0.41, 8.74, 8.81], [7.1, 6.94, 3.43], [8.28, 10.43, 1.35], [10.23, 6.08, 8.73], [4.17, 8.99, 3.12], [8.6, 8.78, 9.66], [2.64, 2.12, 8.9], [3.26, 9.59, 5.51], [1.79, 0.92, 1.01], [4.07, 3.35, 4.03], [9.27, 7.77, 3.05], [5.98, 3.62, 5.98], [6.61, 4.48, 3.63], [9.25, 4.52, 3.99], [2.36, 1.5, 5.7], [8.61, 5.92, 1.29], [5.03, 1.38, 5.52], [10.33, 7.67, 0.58], [6.01, 4.82, 8.03], [8.13, 2.22, 3.71], [8.3, 10.42, 4.35], [6.38, 9.89, 6.22], [6.45, 8.06, 9.48], [5.47, 7.62, 1.29]], "Si": [[1.23, 0.8, 2.56], [3.38, 0.69, 9.17], [9.84, 6.82, 1.85], [7.91, 9.62, 5.7], [7.99, 3.75, 3.24], [8.3, 0.66, 8.15], [5.55, 0.53, 6.82], [7.8, 6.69, 6.36], [4.57, 2.94, 5.53], [4.33, 7.54, 2.42], [5.76, 4.38, 9.55], [2.73, 0.12, 6.47], [9.23, 1.03, 3.92], [3.13, 3.59, 8.34], [1.97, 5.69, 1.21], [10.12, 8.81, 10.14], [5.61, 7.04, 10.42], [1.19, 2.33, 4.93], [0.74, 4.99, 9.05], [3.19, 3.04, 2.69], [10.18, 4.91, 5.34], [10.38, 0.52, 6.73], [6.11, 5.91, 4.21], [2.79, 9.22, 4.0]]}}, "density": {"method": "The volume that VASP's r²SCAN+rVV10 gave after the learned potential's quench.", "known_error": "It was 4% from the measured density (root mean square) in 45 oxide glasses and dense films.", "g_per_cm3": 2.44}, "thermal_conductivity": {"method": "Calculated by the harmonic theory of Allen and Feldman, in r²SCAN+rVV10 without spin, by our plane-wave PAW DFT code. That relaxed the cell's atoms again at its volume, to 0.003 eV/Å, and found its force constants by perturbation theory, at 500 eV and Γ. They were interpolated to 4×4×4 wavevectors, with the long-ranged forces of the Born charges. A mode's diffusivity sums its couplings to the others by the heat flux, and we gave that sum's delta function a Gaussian's standard deviation of 1.9 meV, which is four spacings of the lower half of the modes. The modes have Bose–Einstein statistics, and the structure is frozen at every temperature. Anharmonicity, the long free paths of sound waves, any electrons' heat and a film's interfaces are left out.", "known_error": "It usually reads low, and it failed its check on films. For about 55 bulk oxide glasses at room temperature, it gave a median 0.8 of the measured value, and 0.65 to 1.1 for eight in ten. About a quarter of those were measured as diffusivities, which we multiplied by our own heat capacities. For 19 oxide and nitride films the median was 0.8 too, but that range was 0.5 to 1.6, and it predicted the changes between one laboratory's films no better than assuming none. In–Zn and In–Ga–Zn oxides read 0.45 to 0.75, and no oxide of Hf or Zr could be checked. Other temperatures are nearly unchecked, and the cold values can be much lower still, as Si₃N₄'s was at 100 K.", "at_300_k_w_per_m_k": 0.988, "along_x_y_and_z_at_300_k_w_per_m_k": [1.05, 0.774, 1.14], "by_temperature_w_per_m_k": {"100 K": 0.399, "150 K": 0.61, "200 K": 0.771, "250 K": 0.893, "300 K": 0.988, "400 K": 1.12, "500 K": 1.2, "600 K": 1.26}}, "dielectric_response": {"method": "Perturbation theory in r²SCAN+rVV10 by our DFT code, on a shifted 2×2×2 mesh, with the ions' part from the harmonic modes at Γ. One soft mode can dominate that part in a cell.", "known_error": "These weren't themselves checked against measurements. In 356 oxide cells both constants were a median 2% above those of a method in VASP, whose static constant erred by about 25% against measured oxides. That one was 1.6 to 1.8 times too high for five of nine films with much La or Zr, and only 0.4 to 0.6 of the four highest measured constants, those of Nb₂O₅, SrTa₂O₆, LaLuO₃ and a bismuth borate.", "electronic_dielectric_constant": 3.0, "static_dielectric_constant": 5.35, "mean_born_charges_e": {"B": 1.99, "N": -2.05, "O": -1.81, "Si": 3.28}}, "notes_on_the_results": {"caution": ["In this cell, as last relaxed in r²SCAN+rVV10 by our DFT code, boron has only two neighbours within 2 Å at 2 of 19 sites. The learned potential's fast quench often leaves such atoms, which a real glass needn't have. In r²SCAN+rVV10, cells with them typically have a harmonic mode at 1,800 to 2,100 cm⁻¹, which cells without them lack."]}, "run_times": ["r²SCAN+rVV10 relaxation, perturbation theory with a field and Allen–Feldman sums in our DFT code (103 atoms): 404 s on 16 vCPUs (AMD EPYC)."]}